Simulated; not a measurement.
{"formula": "Hf4RhGa3", "space_group": "Pmm2", "property": "orbital make-up of the electronic states", "method": {"name": "r²SCAN, with Löwdin's projections of the states", "program": "our DFT code", "known_error": "In our tests on 61 crystals, our DFT code and VASP agreed within 0.05 eV on a centre and 1 point on a share nine times in ten, but another choice of orbitals often changes a share by 10 to 60% of itself, and typically moves a centre by 0.1 eV, or by 0.3 for an early metal's d and 0.7 for a metal's p."}, "notes": ["Our DFT code projects the states on free atoms' orbitals, made orthogonal by Löwdin's method, and our own script averages over energy, so counts and shares are approximate.", "A shell's centre is the mean energy of the middle 80% of its filled states, over all its element's atoms, and its marks are the means around their 10% and 90% points. Its count includes its share of the bonds, so a formally empty shell has one too.", "Energies are from the Fermi level, and states are counted down to −12 eV, or −17 for Hf 5d, Ga 4s and Ga 4p. A shell may have gaps between its marks, so its centre is a mean and needn't be a level. Weight in a distant band can pull a mark far out, and the centre too.", "Densities of states are of both spins, and are converged to about 5%, except beside narrow peaks and in dips. Those at the Fermi level are averaged over about 0.1 eV, so beside a steep edge they take in its tail.", "The rest of the states lies in shells that aren't named, such as most elements' outer s, or in no orbital, as between the atoms. Most metals' empty p shells aren't projected on, so their neighbours' counts and shares take in part of that weight.", "These states are calculated without spin–orbit coupling, which would split Hf 5d."], "values": {"filled_shells": {"Hf 5d": {"electrons_per_atom": 2.9, "centre_eV": -2.05, "lower_mark_eV": -5.6, "upper_mark_eV": -0.4}, "Rh 4d": {"electrons_per_atom": 8.2, "centre_eV": -3.21, "lower_mark_eV": -4.3, "upper_mark_eV": -1.8}, "Ga 4s": {"electrons_per_atom": 1.0, "centre_eV": -7.0, "lower_mark_eV": -9.3, "upper_mark_eV": -3.1}, "Ga 4p": {"electrons_per_atom": 2.5, "centre_eV": -2.78, "lower_mark_eV": -6.6, "upper_mark_eV": -0.7}}, "states_at_the_fermi_level_per_eV_per_atom": 0.52, "mean_states_per_eV_per_atom_in_ranges_from_the_fermi_level": {"−1.5 to 0 eV": 0.72, "−0.3 to 0 eV": 0.55, "0 to 0.3 eV": 0.51, "0 to 1.5 eV": 0.56}, "shares_at_the_fermi_level_percent": {"Hf 5d": 70, "Ga 4p": 14, "Rh 4d": 8, "Ga 4s": 1, "the rest": 8}, "states_at_the_fermi_level_per_eV_per_atom_of_its_element": {"Hf 5d": 0.72, "Rh 4d": 0.31, "Ga 4s": 0.009, "Ga 4p": 0.2}}, "structure": {"cell": {"a": 3.771, "b": 3.841, "c": 10.163}, "sites": [["Hf", "1a", 0, 0, 0], ["Hf", "1b", 0, 0.5, 0.2952], ["Hf", "1c", 0.5, 0, 0.5023], ["Hf", "1d", 0.5, 0.5, 0.7873], ["Rh", "1a", 0, 0, 0.7384], ["Ga", "1b", 0, 0.5, 0.5654], ["Ga", "1c", 0.5, 0, 0.2274], ["Ga", "1d", 0.5, 0.5, 0.0693]], "relaxed_in": "r²SCAN", "starting_structure": "a calculated one from the Alexandria database"}, "ground_state": {"method": "r²SCAN", "program": "our DFT code", "energy_above_hull_meV_per_atom": 51, "magnetic_order": "none"}, "notes_on_the_results": {"notes": ["Within 1.5 eV of the Fermi level the density of states, per eV and atom and averaged over about 0.1 eV, is highest (0.91) at −0.60 eV. Within 1.5 eV of the Fermi level it is lowest (0.40) at the upper end of that range."]}, "run_times": {"this_property": ["Our DFT code, r²SCAN single point with density of states (8 atoms, 360 k-points, 2,023-point k-mesh for the density of states): 51 s on 16 vCPUs (AMD EPYC)."]}}